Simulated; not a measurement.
{"material": "amorphous SiO₂/largely crystalline HfO₂ with an oxide layer of 50% Ra and 50% Yb", "family": "dipole layers between amorphous silica and largely crystalline hafnia", "design": {"dopant": "Yb", "codopant": "Ra", "share": 50}, "added_cations_1e14_per_cm2": {"Ra": 3.63, "Yb": 3.63}, "method": "Learned potentials made this structure. NEP89 quenched the two films, and PET-MAD relaxed them, and then, with every mass set to 25 u, melted the middle of the stack at 5000 K, held it at 3200 K for 4.5 ps, cooled it to 1400 K in 9 ps and then to 100 K, and relaxed it. r²SCAN in VASP at 420 eV (PAW, Γ point, dipole correction) then relaxed it for up to 12 steps, towards 0.12 eV/Å. Atoms tagged 0 stayed where the potentials put them, and those tagged 2 moved as one body. A threshold shift is the vacuum step of a blank, which is the same stack with a layer of HfO₂, less this stack's. The learned potential is poor for open 4f shells, so it melted Lu in place of Yb, and only the DFT relaxation tells the two apart. There Yb is trivalent, with its 4f electrons held in the core, so their levels are left out of the gap. Our DFT code has no PAW file of Eu, Gd or Yb with 4f in the core, so VASP calculated these cells. The undoped ones are our DFT code's.", "check_against_measurements": "This method missed its check: for six elements, differences between mean shifts were 0.32 V off, where 0.25 was allowed and predicting no change gives 0.44. That supports a large change's direction, and not its size. The other quantities are unchecked. No measured shift was compared for Ra. No measured shift was compared for Yb.", "limits": "There is no silicon channel, gate metal or fixed charge, and the layer was put at the interface by hand. The potentials have no explicit long-range electrostatics. PET-MAD's energies favour large dipoles more than r²SCAN's do, so it probably exaggerates differences between layers. The slab's free faces can set its gap. The melt's height is fixed by an assumed volume for each oxide, which the added thickness mostly repeats.", "note": "This is one small glass. Its step scatters from glass to glass by 0.6 to 1.2 V, depending on the layer, so only the mean of many is a prediction. A state's shares are of its weight inside VASP's PAW spheres, and another division would give other shares.", "zero_of_the_shifts": "The blank only adds HfO₂ to HfO₂, which should shift nothing, yet its vacuum step lies 0.26 ± 0.05 V from that of the stack with no layer, for an unknown cause. So the zero of these shifts is unsure by about that much, and those from the blank were mostly more negative than the measured ones.", "threshold_shift_of_all_cells_V": {"mean": -0.791, "standard_error": 0.085, "cells": 128, "mean_from_the_stack_with_no_layer": -0.526}, "r2SCAN": {"vacuum_step_hafnia_less_silica_eV": -1.446, "slab_gap_eV": 3.61, "highest_filled_state_shares": {"O": 0.89, "Si": 0.0, "Hf": 0.01, "Yb": 0.05, "Ra": 0.04}, "lowest_empty_state_shares": {"O": 0.14, "Si": 0.0, "Hf": 0.86, "Yb": 0.0, "Ra": 0.0}, "threshold_shift_V": -0.162, "largest_force_left_eV_per_angstrom": 0.121, "dopants": {"Ra": {"effective_coordination_number": 5.21, "oxygen_bond_angstrom": 2.774, "share_of_its_oxygens_on_Si": 0.45, "share_of_its_oxygens_on_Hf": 0.65}, "Yb": {"effective_coordination_number": 4.64, "oxygen_bond_angstrom": 2.17, "share_of_its_oxygens_on_Si": 0.75, "share_of_its_oxygens_on_Hf": 0.19}}, "Si_O_Si_bridges": 41, "oxygens_on_one_Si": 14, "O_O_bonds": 0}, "structure_from_the_learned_potentials": {"cell_angstrom": [10.5, 10.5, 30.0], "elements": "O O O Si O Si O Si O O O Si Si O Si O Si O O Si O O O Si Si O O O Si Si O Si O Si O Si O Si O Si O O Si O Si O O O O Si O O O O O O O O O O Si O Si O Si O O O O O Si O Hf Hf O Hf O O O O O O Hf O Hf Hf O Hf O Hf O O O O O Hf Hf Hf O O Hf O Hf O O O O Hf Hf O O O Hf O O O Hf O O Hf O O O Hf O O O O O O Hf O Hf O O O Hf O O Hf O O Hf O Yb O O Yb Ra O Ra Ra O O O Ra O Yb O Yb O O", "tags": "111010011010001111101001000000111001010101100100101101010011110010001110222112122122121111221112111212121121212122121122212221212111212212121221111111111111111111", "positions_angstrom": [[2.114, 3.374, 10.946], [2.292, 0.24, 12.362], [4.859, 0.29, 10.108], [3.048, 6.274, 8.698], [5.871, 5.963, 10.313], [3.704, 4.766, 6.233], [3.866, 1.414, 7.743], [5.735, 9.648, 10.914], [9.953, 9.908, 10.207], [5.513, 8.206, 5.618], [7.65, 2.944, 12.372], [8.765, 9.824, 6.551], [5.03, 0.634, 8.56], [2.208, 0.648, 5.794], [2.81, 9.393, 11.618], [2.553, 7.196, 14.682], [5.651, 7.155, 9.281], [0.204, 6.729, 13.433], [8.468, 1.619, 10.077], [8.962, 6.721, 6.742], [8.269, 5.957, 12.683], [8.94, 5.704, 8.022], [10.147, 10.12, 5.706], [2.978, 4.685, 11.452], [7.987, 1.631, 8.537], [7.657, 6.452, 5.771], [0.04, 3.918, 9.179], [5.44, 9.821, 7.669], [5.764, 9.775, 6.062], [8.961, 4.293, 8.818], [4.461, 9.189, 11.858], [9.144, 7.21, 13.157], [0.947, 1.429, 9.542], [3.611, 1.467, 6.143], [2.461, 5.691, 5.63], [7.12, 3.391, 15.449], [8.666, 0.412, 7.74], [8.904, 9.883, 11.53], [1.766, 6.825, 7.877], [0.866, 10.278, 9.412], [6.324, 6.992, 7.815], [8.139, 4.234, 10.227], [2.226, 0.701, 13.926], [6.371, 1.542, 8.61], [6.106, 6.777, 6.21], [7.189, 10.136, 11.514], [8.414, 3.063, 7.888], [5.112, 5.533, 5.807], [2.168, 9.595, 10.125], [1.471, 6.856, 6.268], [6.257, 8.492, 9.948], [9.309, 0.432, 12.686], [4.819, 0.511, 5.466], [4.398, 4.151, 12.077], [8.879, 8.308, 7.147], [1.192, 1.916, 14.209], [3.632, 4.993, 7.853], [3.628, 3.132, 5.82], [2.284, 5.427, 12.718], [10.136, 2.923, 11.478], [1.825, 6.893, 13.292], [6.33, 4.351, 14.34], [1.202, 9.896, 6.213], [1.726, 8.403, 5.733], [8.524, 2.868, 11.075], [1.096, 9.805, 7.817], [4.09, 7.516, 8.896], [7.354, 10.024, 5.734], [2.61, 7.79, 17.21], [1.682, 9.943, 14.793], [0.776, 2.883, 10.22], [10.402, 6.494, 6.0], [4.055, 9.37, 24.1], [9.312, 9.365, 24.112], [5.202, 0.617, 24.534], [4.977, 9.454, 20.598], [3.351, 2.723, 18.703], [0.276, 2.365, 22.715], [5.028, 8.508, 15.475], [5.528, 5.869, 22.715], [5.198, 4.119, 24.529], [7.8, 7.535, 17.297], [4.051, 5.866, 24.099], [8.058, 2.365, 22.529], [7.394, 0.749, 19.017], [1.393, 0.617, 22.997], [8.368, 2.67, 19.502], [2.088, 7.484, 19.039], [0.61, 2.655, 18.894], [10.006, 6.027, 20.583], [0.279, 9.366, 22.717], [8.053, 5.868, 22.528], [6.051, 4.114, 20.769], [3.506, 4.07, 20.8], [0.956, 7.543, 20.935], [1.388, 7.615, 22.993], [7.054, 4.081, 18.964], [4.565, 2.262, 20.416], [3.242, 5.696, 18.91], [2.762, 0.621, 24.472], [3.205, 9.028, 15.795], [10.455, 7.611, 24.527], [4.643, 5.87, 20.504], [5.198, 7.617, 24.53], [2.145, 8.05, 12.199], [3.783, 0.462, 20.246], [8.016, 0.617, 24.49], [7.308, 7.466, 19.126], [4.053, 2.366, 24.102], [6.126, 2.082, 15.484], [2.801, 5.863, 22.51], [8.665, 7.738, 14.599], [1.389, 4.115, 22.995], [2.807, 9.378, 22.512], [6.234, 0.706, 20.926], [5.533, 9.37, 22.72], [10.096, 2.203, 20.521], [8.46, 5.48, 19.4], [2.758, 4.118, 24.468], [9.31, 2.362, 24.112], [0.273, 5.864, 22.712], [3.309, 0.128, 16.991], [8.013, 7.617, 24.485], [6.643, 4.117, 23.011], [10.455, 4.114, 24.529], [7.1, 4.176, 16.913], [2.806, 2.364, 22.511], [0.538, 4.143, 20.929], [2.759, 7.619, 24.462], [0.88, 0.654, 20.941], [10.348, 9.387, 20.549], [8.992, 7.835, 20.241], [9.307, 5.863, 24.111], [8.227, 0.435, 17.328], [8.012, 4.116, 24.485], [8.062, 9.374, 22.529], [2.058, 4.089, 19.363], [10.459, 0.614, 24.532], [6.116, 7.519, 20.951], [6.648, 0.618, 23.014], [9.054, 0.346, 20.098], [5.532, 2.367, 22.721], [6.643, 7.618, 23.012], [5.886, 5.917, 18.878], [9.768, 2.235, 13.548], [2.819, 5.694, 10.192], [0.78, 9.096, 18.855], [6.612, 4.968, 12.009], [7.186, 9.735, 15.199], [3.728, 7.842, 20.173], [0.544, 0.666, 17.136], [9.597, 6.071, 16.324], [8.675, 3.058, 15.133], [5.873, 2.212, 18.709], [3.761, 1.045, 14.336], [4.682, 5.974, 16.212], [9.078, 8.362, 12.02], [4.584, 2.97, 13.99], [3.749, 3.558, 15.751], [4.353, 1.919, 16.94], [0.698, 5.87, 18.942], [6.341, 9.375, 19.06]]}, "structure_after_r2SCAN": {"cell_angstrom": [10.5, 10.5, 30.0], "elements": "O O O Si O Si O Si O O O Si Si O Si O Si O O Si O O O Si Si O O O Si Si O Si O Si O Si O Si O Si O O Si O Si O O O O Si O O O O O O O O O O Si O Si O Si O O O O O Si O Hf Hf O Hf O O O O O O Hf O Hf Hf O Hf O Hf O O O O O Hf Hf Hf O O Hf O Hf O O O O Hf Hf O O O Hf O O O Hf O O Hf O O O Hf O O O O O O Hf O Hf O O O Hf O O Hf O O Hf O Yb O O Yb Ra O Ra Ra O O O Ra O Yb O Yb O O", "tags": "111010011010001111101001000000111001010101100100101101010011110010001110222112122122121111221112111212121121212122121122212221212111212212121221111111111111111111", "positions_angstrom": [[2.082, 3.378, 10.96], [2.237, 0.229, 12.397], [4.831, 0.288, 10.101], [3.048, 6.274, 8.698], [5.851, 5.935, 10.308], [3.704, 4.766, 6.233], [3.866, 1.414, 7.743], [5.679, 9.633, 10.913], [9.899, 9.908, 10.204], [5.513, 8.206, 5.618], [7.635, 2.97, 12.376], [8.765, 9.824, 6.551], [5.03, 0.634, 8.56], [2.208, 0.648, 5.794], [2.73, 9.376, 11.644], [2.36, 7.203, 14.728], [5.65, 7.14, 9.285], [0.071, 6.664, 13.4], [8.437, 1.624, 10.085], [8.962, 6.721, 6.742], [8.074, 6.019, 12.802], [8.94, 5.704, 8.022], [10.147, 10.12, 5.706], [2.911, 4.713, 11.458], [7.987, 1.631, 8.537], [7.657, 6.452, 5.771], [0.04, 3.918, 9.179], [5.44, 9.821, 7.669], [5.764, 9.775, 6.062], [8.961, 4.293, 8.818], [4.386, 9.162, 11.827], [9.038, 7.247, 13.199], [0.919, 1.419, 9.559], [3.611, 1.467, 6.143], [2.461, 5.691, 5.63], [6.905, 3.348, 15.52], [8.666, 0.412, 7.74], [8.84, 9.866, 11.532], [1.766, 6.825, 7.877], [0.825, 10.266, 9.418], [6.324, 6.992, 7.815], [8.136, 4.25, 10.227], [2.057, 0.714, 13.95], [6.371, 1.542, 8.61], [6.106, 6.777, 6.21], [7.126, 10.131, 11.523], [8.414, 3.063, 7.888], [5.112, 5.533, 5.807], [2.11, 9.576, 10.145], [1.471, 6.856, 6.268], [6.234, 8.483, 9.954], [9.232, 0.419, 12.694], [4.819, 0.511, 5.466], [4.329, 4.194, 12.088], [8.879, 8.308, 7.147], [1.027, 1.952, 14.172], [3.632, 4.993, 7.853], [3.628, 3.132, 5.82], [2.199, 5.433, 12.726], [10.103, 2.906, 11.489], [1.686, 6.885, 13.316], [6.16, 4.32, 14.386], [1.202, 9.896, 6.213], [1.726, 8.403, 5.733], [8.499, 2.882, 11.067], [1.096, 9.805, 7.817], [4.09, 7.516, 8.896], [7.354, 10.024, 5.734], [2.545, 7.731, 17.326], [1.471, 9.958, 14.792], [0.747, 2.873, 10.236], [10.402, 6.494, 6.0], [3.659, 9.302, 24.162], [8.916, 9.297, 24.174], [4.806, 0.549, 24.596], [4.727, 9.385, 20.641], [3.13, 2.647, 18.805], [-0.12, 2.297, 22.777], [4.766, 8.645, 15.506], [5.132, 5.801, 22.777], [4.802, 4.052, 24.591], [7.414, 7.38, 17.364], [3.655, 5.799, 24.161], [7.662, 2.297, 22.591], [7.141, 0.685, 19.075], [0.997, 0.549, 23.059], [8.101, 2.61, 19.612], [1.874, 7.421, 19.077], [0.381, 2.583, 18.95], [9.777, 5.966, 20.575], [-0.117, 9.299, 22.779], [7.657, 5.801, 22.59], [5.793, 4.033, 20.855], [3.264, 3.99, 20.904], [0.701, 7.483, 20.993], [0.992, 7.548, 23.055], [6.805, 4.009, 19.037], [4.331, 2.196, 20.475], [2.99, 5.625, 19.046], [2.366, 0.554, 24.534], [2.94, 8.998, 15.86], [10.059, 7.544, 24.589], [4.382, 5.798, 20.574], [4.802, 7.55, 24.592], [2.053, 8.041, 12.233], [3.537, 0.399, 20.363], [7.62, 0.55, 24.552], [7.058, 7.376, 19.206], [3.657, 2.299, 24.164], [5.867, 2.081, 15.546], [2.405, 5.796, 22.572], [8.639, 7.854, 14.631], [0.993, 4.047, 23.057], [2.411, 9.31, 22.574], [5.961, 0.647, 21.005], [5.137, 9.302, 22.782], [9.854, 2.127, 20.525], [8.192, 5.413, 19.491], [2.362, 4.05, 24.53], [8.914, 2.295, 24.174], [-0.123, 5.796, 22.774], [2.957, 0.132, 17.027], [7.617, 7.55, 24.547], [6.247, 4.05, 23.073], [10.059, 4.046, 24.591], [6.902, 4.127, 16.99], [2.41, 2.297, 22.573], [0.304, 4.078, 20.986], [2.363, 7.551, 24.524], [0.595, 0.578, 21.03], [10.137, 9.318, 20.542], [8.771, 7.777, 20.26], [8.911, 5.795, 24.173], [7.883, 0.457, 17.363], [7.616, 4.048, 24.547], [7.666, 9.307, 22.591], [1.85, 4.002, 19.453], [10.063, 0.546, 24.594], [5.835, 7.446, 21.029], [6.252, 0.55, 23.076], [8.868, 0.27, 20.02], [5.136, 2.299, 22.783], [6.247, 7.55, 23.074], [5.637, 5.818, 18.986], [9.582, 2.24, 13.57], [2.775, 5.709, 10.19], [0.573, 9.017, 18.873], [6.515, 4.934, 12.055], [6.96, 9.8, 15.136], [3.473, 7.787, 20.258], [0.208, 0.601, 17.104], [9.284, 5.976, 16.312], [8.464, 3.016, 15.195], [5.63, 2.164, 18.774], [3.551, 1.139, 14.433], [4.672, 6.077, 16.358], [9.006, 8.338, 11.998], [4.312, 3.081, 14.108], [3.553, 3.635, 15.913], [4.073, 1.885, 16.978], [0.46, 5.818, 18.969], [6.128, 9.302, 19.17]]}, "run_times": ["melt and quench of 2 cells with the learned potential PET-MAD, 64 runs (162 atoms): 2,057 to 6,083 s each on 4 vCPUs (AMD EPYC, Intel Xeon).", "r²SCAN relaxation in VASP, 128 runs (162 atoms): 1,213 to 7,098 s each on 16 vCPUs (AMD EPYC, Intel Xeon).", "HSE06 single point in VASP, 4 runs (162 atoms): 1,849 to 2,240 s each on 16 vCPUs (AMD EPYC, Intel Xeon)."]}